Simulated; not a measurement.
{"stack_from_the_bottom_up": "Ir(111) | about 15 Å of melt-quenched TaN | Ir(111)", "subject": "The electrical resistance and the adhesion of a thin melt-quenched film between two conductors, as at the floor of a via in a chip's wiring.", "series": ["Conductors on both sides of about 15 Å of melt-quenched TaN (what changes is the conductor)", "Films of melt-quenched TaN between two crystals of Ir(111) (what changes is the film's thickness)"], "method": {"structure": "Plane-wave PAW r²SCAN in our DFT code, at 0 K, with a smooth cutoff centred on 570 eV and no spin–orbit coupling. The slab has 216 atoms and 77 Å², with vacuum beyond it and a dipole correction. Its crystals share one plane lattice, at which each bulk was relaxed along the normal. Each lead's outer planes keep that bulk's spacing, and the upper ones move as one block. The rest was relaxed with 12 k-points in the plane and 0.2 eV of Gaussian smearing, without spin.", "search": "The film's atoms were placed at random and heated to 5250 K between frozen leads, at a chosen density, on the learned potential PET-MAD-XS. It was cooled at once or within up to 7 ps (with every mass set to 40 u), and then briefly warmed to 700 K with the leads and its thickness free. Of 45 such quenches, PET-MAD picked the lowest that kept both leads whole and were nowhere much ordered, or else the least ordered. r²SCAN relaxed 3, which can order one further, and its lowest is given. So they're small samples of a very fast quench, chosen against order, and neither the film's lowest form nor a deposited film.", "resistance": "Landauer transmission at zero bias between two semi-infinite perfect crystals, from plane-wave PAW DFT in our DFT code, in r²SCAN, PBEsol and LAK (the meta-GGA of Lebeda, Aschebrock and Kümmel), all on one structure. The junction's potential comes from a slab of 336 atoms, with about 15 Å or more of each crystal, k-points that span 38 Å or more, a Gaussian smearing of 0.1 eV and no search for lower electronic states. Each crystal's potential comes from a bulk run of its own. The plane waves fade out smoothly around 570 eV in r²SCAN, 480 eV in PBEsol and 570 eV in LAK. The conductance per area, G, is averaged over the electrons' energies at 300 K, with the atoms at rest, and is summed over 74 inequivalent k-points in r²SCAN, on a fixed mesh of 12×12. With G₁ and G₂ the perfect crystals' ballistic conductances, the specific resistance is 1/G − (1/G₁ + 1/G₂)/2, a formula that takes the arriving electrons' directions to be randomised. 1 fΩ m² is 10⁻¹⁵ Ω m².", "adhesion": "The stack is parted at the weakest rigid cut that was found, which may run through the film, along one of its faces or just inside a lead. The rigid work of separation leaves each half's atoms as they were. The potentials ranked 69 partings, and r²SCAN their best 2. The relaxed work is the same cut's, and is lowered by any energy that the quenched film frees by rearranging, so that cut or another may relax to much less. The whole film is also parted rigidly from each lead, which strips off any of its light atoms that have bonded to that lead, and can leave one with no neighbour. Each half keeps the stack's plane lattice, and for the relaxed work was shaken and relaxed by r²SCAN, with no search for reconstructions. The energies are single points with 24 k-points and 0.15 eV of smearing, extrapolated to none, each with a search for lower electronic states, which tries other magnetic orders in r²SCAN only. PBEsol and RPBE use r²SCAN's structures, scaled evenly to their own mean volume of the two leads."}, "checks_and_errors": {"resistance": "This method missed its lab check. On sharp joins of 27 pairs of elemental metals, the main method differed from the resistances measured in cold, mostly sputtered multilayers by a factor of 1.8 on average, with 16 too high, and several off by over threefold. A magnet counted by a quarter of the sum of its two spins' resistances. Without the 4 pairs that mix most in those samples the mean factor was 1.6. Where two pairs' measurements differ by over 75%, it ordered them rightly 83% of the time. Through a layer of h-BN it was many orders of magnitude under the one measurement, whose transferred sheet may not have been in clean contact. We found no usable measurement for a conducting liner, a residue or a compound's join. As a second code, SIESTA with TBtrans repeated 88 of our smaller junctions in PBEsol, on the same structures and by the same formula. Of those, 53 had a liner or residue, and 81 were drawn at random. It gave no result on 2 more. It hadn't finished 2 more. Our DFT code's whole resistance differed from SIESTA's by a median 1.9%, and by at most 17%.", "adhesion": "Works of adhesion missed our lab check, on 12 similar pairs, nearly all with Cu. Clean cells at 0 K differed from the measurements, most of which were made hot, by 99% of their size on average (10 too high).", "our_tests_of_these_stacks": "In 12 stacks without a quenched film, longer leads with refined k-points moved the resistance by under 4%, but by 9% through graphene, and in eight denser k-points moved the work by under 1%. The other samples show how much the arrangement matters. No wider repeat or slower quench was tried.", "limits": "Each sample is one small periodic patch, whose atoms are at rest. Semilocal functionals can make an oxide or a nitride conduct too well."}, "layers_in_r²SCAN": {"lower Ir": {"crystal": "fcc", "surface_cells": 12, "principal_strains_in_the_plane_percent": [0.0, 0.0], "strain_along_the_normal_percent": 0.0}, "TaN": {"atoms": {"Ta": 48, "N": 48}, "atoms_per_nm2": 125.0, "range_of_their_heights_A": 13.02}, "upper Ir": {"crystal": "fcc", "surface_cells": 12, "principal_strains_in_the_plane_percent": [0.0, 0.0], "strain_along_the_normal_percent": 0.0, "least_angle_between_its_closest_rows_and_those_of_the_crystal_below_deg": 0, "orientation": "the lower lead's, turned by 180° about the normal"}}, "resistance": {"by_method": {"r²SCAN": {"specific_resistance_fOhm_m2": 6.5, "conductance_per_fOhm_m2": 0.1424, "perfect_crystal's_ballistic_conductance_per_fOhm_m2": 1.9, "percent_of_channels_reflected": 92.5, "change_in_the_resistance_on_every_other_k_point_percent": -0.6}, "PBEsol": {"specific_resistance_fOhm_m2": 5.55, "conductance_per_fOhm_m2": 0.1647, "perfect_crystal's_ballistic_conductance_per_fOhm_m2": 1.93, "percent_of_channels_reflected": 91.5, "change_in_the_resistance_on_every_other_k_point_percent": -0.5}, "LAK": {"specific_resistance_fOhm_m2": 7.18, "conductance_per_fOhm_m2": 0.1296, "perfect_crystal's_ballistic_conductance_per_fOhm_m2": 1.86, "percent_of_channels_reflected": 93.0, "change_in_the_resistance_on_every_other_k_point_percent": -0.3}, "PBEsol+SOC": {"no_result": "It ran out of memory."}}, "range_across_methods_as_percent_of_their_mean": 25.4, "what_it_adds_to_a_via_of_10_by_10_nm_in_r²SCAN_ohm": 65.0}, "adhesion": {"the weakest cut": {"rigid_work_of_separation_J_m2": {"r²SCAN": 3.83, "PBEsol": 4.21, "RPBE": 3.07}, "relaxed_work_of_separation_J_m2": {"r²SCAN": 3.62, "PBEsol": 4.04, "RPBE": 2.9}, "where": "The cut leaves the film whole, and tears 12 Ir from the lower lead (whose planes have 12).", "work_functions_of_the_relaxed_faces_in_r²SCAN_eV": {"lower half": 5.53, "upper half": 5.11}}, "lower Ir | TaN": {"rigid_work_of_parting_the_whole_film_from_that_lead_J_m2": {"r²SCAN": 6.81, "PBEsol": 6.87, "RPBE": 5.9}}, "TaN | upper Ir": {"rigid_work_of_parting_the_whole_film_from_that_lead_J_m2": {"r²SCAN": 6.55, "PBEsol": 6.58, "RPBE": 5.62}}}, "other_samples": [{"r²SCAN_energy_over_the_given_form_J_m2": 0.551, "r²SCAN_specific_resistance_fOhm_m2": 7.27, "r²SCAN_rigid_work_of_separation_J_m2": 3.83, "r²SCAN_relaxed_work_of_separation_J_m2": 3.56, "notes": ["The film is disordered, apart from any layering.", "The cut leaves the film whole, and tears 12 Ir from the lower lead (whose planes have 12).", "As the halves relaxed, 1 of the film's 96 atoms moved by over 0.5 Å, and the furthest went 0.6 Å."]}, {"r²SCAN_energy_over_the_given_form_J_m2": 0.563, "r²SCAN_specific_resistance_fOhm_m2": 7.48, "r²SCAN_rigid_work_of_separation_J_m2": 3.83, "r²SCAN_relaxed_work_of_separation_J_m2": 3.59, "notes": ["The film is disordered, apart from any layering.", "The cut leaves the film whole, and tears 12 Ir from the upper lead (whose planes have 12).", "As the halves relaxed, none of the film's 96 atoms moved by over 0.5 Å, and the furthest went 0.2 Å."]}], "with_copper_for_comparison": {"Cu(111) | about 15 Å of melt-quenched TaN | Cu(111)": {"specific_resistance_fOhm_m2": {"r²SCAN": 6.39, "PBEsol": 5.81, "LAK": 6.71}, "rigid_work_of_separation_J_m2": {"r²SCAN": 2.88, "PBEsol": 3.02, "RPBE": 2.03}, "notes": ["The cut leaves the film whole, and tears 14 Cu from the upper lead (whose planes have 14)."]}}, "bonds_and_charges_in_r²SCAN": {"TaN": {"its_atoms": {"Ta": {"atoms": 48}, "N": {"atoms": 48}}, "their_neighbours": {"N-N": {"shortest_A": 2.37}, "N-Ta": {"shortest_A": 1.96, "within_2.59_A": {"for_each_atom": 4.8, "mean_A": 2.17}}, "N-Ir": {"shortest_A": 2.97}, "Ta-N": {"shortest_A": 1.96, "within_2.59_A": {"for_each_atom": 4.8, "mean_A": 2.17}}, "Ta-Ta": {"shortest_A": 2.69, "within_3.48_A": {"for_each_atom": 7.8, "mean_A": 3.12}}, "Ta-Ir": {"shortest_A": 2.51, "within_3.43_A": {"for_each_atom": 1.1, "mean_A": 2.8}}}, "the_leads'_atoms_that_it_touches_beyond_that_range": {"Ir": {"atoms": 24}}}, "the leads' deeper relaxed planes": {"lower Ir": {"Ir": {"atoms": 24}}, "upper Ir": {"Ir": {"atoms": 24}}}}, "notes": ["The film is disordered, apart from any layering: in its most ordered slice of 16 heavy atoms, the strongest Bragg peak off the normal has 0.84 of a lattice's amplitude, against 0.71 for random places.", "Of its 48 N atoms, the lower lead bonds to none and the upper to none.", "As the halves relaxed, none of the film's 96 atoms moved by over 0.5 Å, and the furthest went 0.1 Å."], "structure": {"about": "The relaxed slab. Its first 24 atoms and its next 24 are perfect crystal, which the lower and the upper lead continue.", "cell_A": [[9.4182, 0.0, 0.0], [-4.7091, 8.1564, 0.0], [0.0, 0.0, 49.0]], "atoms_A": [["Ir", -3.139, 5.438, 8.72], ["Ir", 1.57, 0.0, 8.72], ["Ir", 1.57, 2.719, 8.72], ["Ir", 1.57, 5.438, 8.72], ["Ir", 6.279, 0.0, 8.72], ["Ir", 6.279, 2.719, 8.72], ["Ir", -0.785, 4.078, 8.72], ["Ir", -0.785, 6.797, 8.72], ["Ir", 3.924, 1.359, 8.72], ["Ir", 3.924, 4.078, 8.72], ["Ir", 3.924, 6.797, 8.72], ["Ir", -0.785, 1.359, 8.72], ["Ir", -3.924, 6.797, 6.5], ["Ir", 0.785, 1.359, 6.5], ["Ir", 0.785, 4.078, 6.5], ["Ir", 0.785, 6.797, 6.5], ["Ir", 5.494, 1.359, 6.5], ["Ir", 5.494, 4.078, 6.5], ["Ir", -1.57, 5.438, 6.5], ["Ir", 3.139, 0.0, 6.5], ["Ir", 3.139, 2.719, 6.5], ["Ir", 3.139, 5.438, 6.5], ["Ir", 7.849, 0.0, 6.5], ["Ir", -1.57, 2.719, 6.5], ["Ir", 4.28, 5.695, 39.263], ["Ir", 4.28, 2.976, 39.263], ["Ir", 4.28, 0.258, 39.263], ["Ir", -0.429, 5.695, 39.263], ["Ir", -0.429, 2.976, 39.263], ["Ir", 8.989, 0.258, 39.263], ["Ir", 1.926, 7.055, 39.263], ["Ir", 1.926, 4.336, 39.263], ["Ir", 1.926, 1.617, 39.263], ["Ir", -2.783, 7.055, 39.263], ["Ir", 6.635, 4.336, 39.263], ["Ir", 6.635, 1.617, 39.263], ["Ir", 3.495, 7.055, 41.483], ["Ir", 3.495, 4.336, 41.483], ["Ir", 3.495, 1.617, 41.483], ["Ir", -1.214, 7.055, 41.483], ["Ir", -1.214, 4.336, 41.483], ["Ir", 8.205, 1.617, 41.483], ["Ir", 5.85, 0.258, 41.483], ["Ir", 1.141, 5.695, 41.483], ["Ir", 1.141, 2.976, 41.483], ["Ir", 1.141, 0.258, 41.483], ["Ir", 5.85, 5.695, 41.483], ["Ir", 5.85, 2.976, 41.483], ["Ir", -0.778, 1.36, 15.548], ["Ir", -0.765, 4.02, 15.314], ["Ir", -0.748, 6.828, 15.36], ["Ir", 3.869, 1.362, 15.504], ["Ir", 3.918, 4.119, 15.522], ["Ir", 3.958, 6.825, 15.366], ["Ir", 1.579, -0.008, 15.325], ["Ir", 1.557, 2.75, 15.534], ["Ir", 1.578, 5.434, 15.363], ["Ir", 1.622, 8.134, 15.398], ["Ir", 6.291, 2.746, 15.415], ["Ir", 6.231, 5.462, 15.347], ["Ir", -1.565, 2.704, 13.117], ["Ir", -1.565, 5.447, 13.102], ["Ir", 3.131, 0.005, 13.131], ["Ir", 3.15, 2.709, 13.162], ["Ir", 3.144, 5.437, 13.147], ["Ir", 7.847, 0.005, 13.114], ["Ir", 0.786, 1.356, 13.151], ["Ir", 0.791, 4.077, 13.135], ["Ir", 0.791, 6.81, 13.124], ["Ir", 5.503, 1.36, 13.164], ["Ir", 5.501, 4.06, 13.147], ["Ir", -3.932, 6.8, 13.105], ["Ir", -2.354, 4.077, 10.913], ["Ir", -2.362, 6.798, 10.907], ["Ir", 2.355, 1.367, 10.915], ["Ir", 2.361, 4.071, 10.92], ["Ir", 2.354, 6.791, 10.913], ["Ir", 7.062, 1.361, 10.914], ["Ir", 0.01, 2.718, 10.916], ["Ir", 0.009, 5.436, 10.92], ["Ir", 4.707, 0.011, 10.926], ["Ir", 4.705, 2.72, 10.918], ["Ir", 4.703, 5.426, 10.916], ["Ir", -0.002, 0.004, 10.907], ["Ir", 6.667, 1.637, 32.713], ["Ir", 1.887, 7.063, 32.636], ["Ir", 1.899, 4.309, 32.633], ["Ir", 1.903, 1.598, 32.703], ["Ir", -2.769, 7.072, 32.591], ["Ir", 6.642, 4.308, 32.674], ["Ir", 4.252, 2.961, 32.543], ["Ir", 4.276, 0.242, 32.432], ["Ir", -0.409, 5.717, 32.309], ["Ir", -0.397, 2.997, 32.512], ["Ir", 8.949, 0.241, 32.631], ["Ir", 4.293, 5.692, 32.386], ["Ir", 5.845, 2.971, 34.875], ["Ir", 5.851, 0.256, 34.853], ["Ir", 1.146, 5.698, 34.834], ["Ir", 1.134, 2.987, 34.87], ["Ir", 1.144, 0.249, 34.862], ["Ir", 5.85, 5.69, 34.831], ["Ir", 3.505, 4.347, 34.836], ["Ir", 3.501, 1.621, 34.845], ["Ir", -1.21, 7.053, 34.823], ["Ir", -1.202, 4.35, 34.835], ["Ir", 8.234, 1.612, 34.89], ["Ir", 3.501, 7.041, 34.841], ["Ir", 5.069, 4.334, 37.061], ["Ir", 5.057, 1.608, 37.073], ["Ir", 0.349, 7.055, 37.065], ["Ir", 0.356, 4.351, 37.071], ["Ir", 0.361, 1.619, 37.082], ["Ir", 5.068, 7.05, 37.063], ["Ir", 2.709, 5.696, 37.061], ["Ir", 2.71, 2.98, 37.071], ["Ir", 2.715, 0.255, 37.071], ["Ir", -1.99, 5.7, 37.063], ["Ir", 7.424, 2.978, 37.068], ["Ir", 7.418, 0.253, 37.072], ["Ta", -2.567, 7.769, 22.615], ["N", 1.122, 7.129, 20.521], ["N", 3.602, 7.001, 28.082], ["N", 5.849, 3.613, 22.733], ["N", -1.458, 2.563, 26.057], ["N", 1.774, 2.745, 29.564], ["Ta", 6.64, 0.979, 20.301], ["Ta", 6.696, 2.335, 24.472], ["N", 3.16, 3.617, 23.327], ["Ta", 0.124, 5.316, 20.324], ["N", -3.055, 6.202, 23.856], ["N", 0.348, 7.363, 27.755], ["N", 6.408, 4.757, 18.602], ["N", 0.781, 0.674, 23.83], ["Ta", 4.821, 1.288, 27.435], ["Ta", 4.439, 7.295, 24.976], ["Ta", 5.624, 3.772, 20.252], ["N", -0.142, 5.576, 23.985], ["Ta", -1.132, 5.822, 27.946], ["Ta", -1.88, 4.842, 22.856], ["Ta", 7.057, 3.206, 27.908], ["N", 5.977, 0.859, 25.768], ["N", 1.581, 2.293, 18.701], ["Ta", 2.091, 5.397, 24.372], ["Ta", 0.404, 7.347, 30.094], ["Ta", 0.334, 4.437, 30.212], ["Ta", -0.204, 2.8, 17.633], ["Ta", 3.808, 0.15, 20.343], ["Ta", 8.318, 0.431, 22.673], ["Ta", 2.277, 0.528, 25.389], ["N", 1.885, 5.681, 29.707], ["N", 2.998, 1.775, 26.772], ["Ta", -3.0, 5.448, 30.4], ["N", -2.027, 7.033, 29.386], ["Ta", 4.744, 5.54, 17.682], ["N", 4.262, 5.237, 24.827], ["Ta", 2.255, 4.163, 17.706], ["Ta", 0.682, 0.689, 20.148], ["N", 6.297, 0.93, 22.809], ["N", -1.563, 4.3, 29.493], ["Ta", 3.5, 7.013, 30.234], ["Ta", 0.827, 6.856, 17.616], ["N", -4.022, 7.446, 18.56], ["N", 0.422, 0.168, 29.795], ["Ta", 4.602, 5.281, 22.757], ["N", 0.322, 4.381, 27.646], ["Ta", 8.115, 0.03, 17.817], ["Ta", 2.351, 0.733, 30.33], ["N", -1.132, 6.561, 21.607], ["N", 2.826, 6.211, 18.401], ["N", 2.86, 4.255, 27.157], ["Ta", 3.582, 3.314, 25.427], ["Ta", 3.159, 6.507, 20.501], ["N", 4.112, 3.629, 18.627], ["Ta", 6.24, 5.331, 25.763], ["Ta", -1.608, 5.379, 17.389], ["Ta", -0.853, 2.775, 21.031], ["N", 0.283, 4.863, 18.326], ["Ta", 7.828, 0.633, 26.79], ["Ta", 3.261, 4.09, 30.347], ["Ta", 4.562, 4.999, 27.959], ["Ta", -2.804, 6.308, 20.065], ["Ta", 5.581, 2.069, 30.412], ["N", 4.177, 1.071, 29.385], ["Ta", 5.077, 2.116, 17.572], ["Ta", 4.379, 1.897, 22.814], ["N", 6.139, 0.581, 18.342], ["N", -0.95, 2.779, 23.133], ["Ta", 1.286, 2.583, 23.059], ["N", -2.01, 7.003, 26.414], ["Ta", 1.197, 2.556, 27.633], ["Ta", 1.872, 5.916, 27.523], ["N", 8.39, 1.713, 19.214], ["Ta", -0.372, 4.194, 25.515], ["N", -1.183, 7.1, 18.588], ["Ta", -0.948, 1.668, 30.297], ["N", 5.404, 3.432, 26.615], ["N", 6.816, 0.407, 29.983], ["N", -1.785, 4.48, 20.68], ["Ta", 2.394, 0.607, 17.718], ["Ta", 2.786, 2.997, 20.296], ["N", 0.523, 0.609, 26.508], ["N", 2.68, 6.525, 22.694], ["N", 1.403, 3.383, 25.083], ["N", 2.316, 1.389, 21.526], ["N", 3.827, 4.615, 20.984], ["Ta", 0.167, 7.249, 25.556], ["N", 5.24, 3.817, 29.449], ["N", 1.009, 3.825, 21.367], ["N", 4.701, 1.954, 20.687], ["N", 2.454, 6.834, 25.764], ["N", 3.864, 0.075, 23.915], ["N", 5.062, 7.111, 21.402], ["N", -0.743, 1.957, 28.329], ["Ta", 0.588, 7.238, 22.686], ["Ta", -3.661, 7.408, 28.009]]}, "run_times": ["r²SCAN relaxation of a bulk crystal, in our DFT code (1 atoms): 6 s on 8 vCPUs (AMD EPYC).", "r²SCAN relaxation of the bulk crystals on their common plane lattice, in our DFT code (1 atoms): 9 s on 8 vCPUs (AMD EPYC).", "melting and quenching of the film with the learned potentials PET-MAD-XS and PET-MAD (216 atoms): 1,987 s on 16 vCPUs (AMD EPYC).", "r²SCAN relaxation of the stack, in our DFT code, 3 runs (216 atoms): 140 to 236 s each on one H200.", "r²SCAN single point, in our DFT code, 25 runs (48 to 216 atoms): 41 to 700 s each on one H200.", "search for the weakest rigid cut with the learned potentials PET-MAD-XS and PET-MAD, 3 runs (216 atoms): 224 to 257 s each on 16 vCPUs (AMD EPYC).", "r²SCAN relaxation of one of the parted halves, in our DFT code, 6 runs (48 to 168 atoms): 11 to 74 s each on one H200.", "PBEsol relaxation of a bulk crystal, in our DFT code (1 atoms): 5 s on 8 vCPUs (AMD EPYC).", "PBEsol single point, in our DFT code, 9 runs (48 to 216 atoms): 22 to 122 s each on one H200.", "RPBE relaxation of a bulk crystal, in our DFT code (1 atoms): 5 s on 8 vCPUs (AMD EPYC).", "RPBE single point, in our DFT code, 9 runs (48 to 216 atoms): 21 to 126 s each on one H200.", "r²SCAN transmission in our DFT code, 3 runs (336 atoms): 238 to 266 s each on one H200.", "PBEsol transmission in our DFT code (336 atoms): 193 s on one H200.", "LAK transmission in our DFT code (336 atoms): 258 s on one H200.", "transmission in our DFT code, with no result as it ran out of memory: 45 s on one H200.", "PBEsol+SOC transmission in our DFT code, in which at least one calculation stopped for want of memory, 2 runs: 2 to 6 s each on 32 vCPUs (AMD EPYC)."]}